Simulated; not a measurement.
{"formula": "BaTi2P2O", "space_group": "P4/mmm", "property": "plasma frequency and Fermi velocity", "method": {"name": "r²SCAN", "program": "The DFT code and BoltzTraP2 26.3.1", "known_error": "In our tests on 28 metals, its plasma frequencies missed the measured ones by 13% in the median and were mostly too high, most of all in the magnets Fe and FeSn, at 1.7 and 2.6 times the measured."}, "notes": ["BoltzTraP2 interpolated the bands from 851 irreducible k-points. The sums over the Fermi surface are at 300 K, without spin–orbit coupling. The plasma frequency is Drude's, unscreened. All electrons are taken to have one mean free path λ, which isn't calculated. Correlations that make electrons heavier are left out.", "These are the figures of the magnetic order that is given, and can change much with that order."], "caution": "Some of these results are doubtful; see the notes after them.", "structure": {"cell": {"a": 4.003, "c": 7.136}, "sites": [["Ba", "1a", 0, 0, 0], ["Ti", "2e", 0, 0.5, 0.5], ["P", "2h", 0.5, 0.5, 0.2645], ["O", "1b", 0, 0, 0.5]], "relaxed_in": "r²SCAN", "starting_structure": "a calculated one from the Alexandria database"}, "values": {"plasma_frequency_eV": 1.01, "rms_fermi_velocity_1e5_m_per_s": 1.86, "resistivity_times_mean_free_path_1e-16_ohm_m2": 99.4, "lowest_plasma_frequency_eV": 0.73, "highest_plasma_frequency_eV": 1.13, "resistivity_times_mean_free_path_along_best_axis_1e-16_ohm_m2": 84.3, "resistivity_times_mean_free_path_along_worst_axis_1e-16_ohm_m2": 155}, "ground_state": {"method": "r²SCAN", "program": "dft", "energy_above_hull_meV_per_atom": 46, "magnetic_order": "antiferromagnetic"}, "notes_on_the_results": {"notes": ["The plasma frequency is 1.13 eV in the ab plane and 0.73 along c, with a root mean square of 1.01. On their own k-mesh, these sums have 0.22 states per eV and atom at the Fermi level.", "The resistivity times λ is 84.3 × 10⁻¹⁶ Ω m² in the ab plane and 155 along c, with a harmonic mean of 99.4.", "In this method it has few carriers, whose number rests on a slight overlap of the bands, so these figures are only rough.", "The remaining notes are on the crystal's structure and ground state.", "DFT often gives a metal weak moments that the real one lacks, so this one's may not be real.", "In its magnetic order, a distortion shifts atoms by up to 0.02 Å, which is averaged out in the structure that is given."]}, "run_times": {"this_property": ["r²SCAN single point with band energies, 10 runs (24 atoms, 200 k-points, spin-polarised): from 40 s (bands at 50 k-points) to 3.9 min (bands at 320 k-points) on 16 vCPUs, summing to 20 min.", "BoltzTraP2, band interpolation and Boltzmann transport, 5 runs (24 atoms): from 3 s (16 bands, 27 irreducible k-points) to 10 s (16 bands, 851 irreducible k-points) on 4 vCPUs (AMD EPYC), summing to 24 s.", "Together these used 5.2 vCPU-hours."]}}